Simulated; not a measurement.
{"series": "Single impacts of an atom at 50 eV on Si(100)-(2×1), with one Cl on each dimer atom, along the normal, aimed at a point 0.1 Å from the highest Si atom", "what_changes": "the projectile", "about": "These values are gathered from the members' own records, and the series may have further members that aren't given here. A pair of members is compared in the methods that have both. The methods disagree on it if two put it in opposite orders, each by more than any stated margin, and it's otherwise too close to tell if one is within that margin. Signs are counted likewise. A percentage is null where the mean size is within the margin. Agreement between methods doesn't show that they're right.", "quantities": [{"quantity": "the share of its energy that the projectile takes away, in %", "methods_and_checks": ["Each value is from one trajectory of a neutral atom into a slab at rest, by Born–Oppenheimer dynamics in VASP in the functional that is named. It hasn't been checked against measurements. The periodic cells are small, which can change what leaves and the damage. Such cells were tested against much larger ones with Ar, on a learned potential. Where either cell lost an atom off its top, both lost as many in about 70%. The counts of broken bonds differed by 28% of their mean. Bonds are judged by distance."], "members": [{"member": "Ar", "note": "In r²SCAN: The Ar is reflected, and keeps 1.58 eV (3.2% of its energy). Nothing else leaves within 595 fs. Its own record lists a doubt.", "r²SCAN": 3.2}, {"member": "Kr", "note": "In r²SCAN: The Kr is reflected, and keeps 0.78 eV (1.6% of its energy). Nothing else leaves within 566 fs. Once relaxed, atoms of the slab that have moved by over 1 Å: 6 Si and 4 Cl (the deepest began 5.3 Å beneath the host's top), of which 3 took a like atom's place. The furthest move is 7.93 Å. Bonds between its remaining atoms that are broken: 11 Si–Si and 2 Si–Cl. New ones: 13 Si–Si and 3 Si–Cl (2.06 to 2.64 Å). Its own record lists a doubt.", "r²SCAN": 1.6}, {"member": "Xe", "note": "In r²SCAN: The Xe is reflected, and keeps 1.45 eV (2.9% of its energy). Nothing else leaves within 828 fs. Once relaxed, atoms of the slab that have moved by over 1 Å: 7 Si and 1 Cl (the deepest began 5.3 Å beneath the host's top), of which 2 took a like atom's place. The furthest move is 9.16 Å. Bonds between its remaining atoms that are broken: 9 Si–Si and 1 Si–Cl. New ones: 8 Si–Si and 2 Si–Cl (2.11 to 2.52 Å). Its own record lists a doubt.", "r²SCAN": 2.9}]}, {"quantity": "the projectile's greatest depth beneath the host's highest atom, in Å", "methods_and_checks": ["Each value is from one trajectory of a neutral atom into a slab at rest, by Born–Oppenheimer dynamics in VASP in the functional that is named. It hasn't been checked against measurements."], "members": [{"member": "Ar", "note": "Its own record lists a doubt.", "r²SCAN": -0.83}, {"member": "Kr", "note": "Its own record lists a doubt.", "r²SCAN": 0.96}, {"member": "Xe", "note": "Its own record lists a doubt.", "r²SCAN": 1.76}]}, {"quantity": "the greatest kinetic energy of any of the slab's atoms, in eV", "methods_and_checks": ["Each value is from one trajectory of a neutral atom into a slab at rest, by Born–Oppenheimer dynamics in VASP in the functional that is named. It hasn't been checked against measurements."], "members": [{"member": "Ar", "note": "Its own record lists a doubt.", "r²SCAN": 28.18}, {"member": "Kr", "note": "Its own record lists a doubt.", "r²SCAN": 27.16}, {"member": "Xe", "note": "Its own record lists a doubt.", "r²SCAN": 23.48}]}, {"quantity": "the potential energy at the step with the greatest force on the projectile, in eV", "methods_and_checks": ["Single points in VASP on structures from one r²SCAN trajectory for each member, counted from the slab at rest and the projectile far away. All the methods share those structures, and what an impact leaves is partly chance, so their agreement doesn't make a jump between members a trend. No such energy has been checked against a measurement."], "members": [{"member": "Ar", "note": "Its own record lists a doubt.", "r²SCAN": 19.18, "r²SCAN+rVV10": 19.03, "PBEsol": 18.09, "RPBE": 19.21}, {"member": "Kr", "note": "Its own record lists a doubt.", "r²SCAN": 14.28, "r²SCAN+rVV10": 14.12, "PBEsol": 13.36, "RPBE": 14.39}, {"member": "Xe", "note": "Its own record lists a doubt.", "r²SCAN": 11.4, "r²SCAN+rVV10": 11.2, "PBEsol": 10.53, "RPBE": 11.53, "HSE06": 11.47}], "agreement": {"margin": 0.2, "all methods": {"on_each_member's_sign": {"agree": 3, "disagree": 0}, "on_each_pair's_order": {"agree": 3, "disagree": 0}}, "r²SCAN+rVV10 against r²SCAN": {"on_each_member's_sign": {"agree": 3, "disagree": 0}, "on_each_pair's_order": {"agree": 3, "disagree": 0}, "mean_difference": -0.17, "mean_absolute_difference_as_percent_of_the_mean_size": 1.1, "mean_absolute_difference_in_changes_between_members_as_percent_of_their_mean_size": 0.6}, "PBEsol against r²SCAN": {"on_each_member's_sign": {"agree": 3, "disagree": 0}, "on_each_pair's_order": {"agree": 3, "disagree": 0}, "mean_difference": -0.96, "mean_absolute_difference_as_percent_of_the_mean_size": 6.4, "mean_absolute_difference_in_changes_between_members_as_percent_of_their_mean_size": 2.8}, "RPBE against r²SCAN": {"on_each_member's_sign": {"agree": 3, "disagree": 0}, "on_each_pair's_order": {"agree": 3, "disagree": 0}, "mean_difference": 0.09, "mean_absolute_difference_as_percent_of_the_mean_size": 0.6, "mean_absolute_difference_in_changes_between_members_as_percent_of_their_mean_size": 1.3}}}, {"quantity": "the lasting energy of the relaxed slab and of all that left it, in eV", "methods_and_checks": ["Single points in VASP on structures from one r²SCAN trajectory for each member, counted from the slab at rest and the projectile far away. All the methods share those structures, and what an impact leaves is partly chance, so their agreement doesn't make a jump between members a trend. No such energy has been checked against a measurement. The periodic cells are small, which can change what leaves and the damage. Such cells were tested against much larger ones with Ar, on a learned potential. Where either cell lost an atom off its top, both lost as many in about 70%. The counts of broken bonds differed by 28% of their mean. Bonds are judged by distance."], "members": [{"member": "Ar", "note": "It's left out, since a chain of replacements ran round the periodic cell. Its own record lists a doubt."}, {"member": "Kr", "note": "One k-point couples the damage to its periodic images, so each method's value includes +0.75 eV, by which a shifted 2×2 mesh changes r²SCAN's on the same structures. Its own record lists a doubt.", "r²SCAN": 12.42, "r²SCAN+rVV10": 12.25, "PBEsol": 10.61, "RPBE": 11.65}, {"member": "Xe", "note": "One k-point couples the damage to its periodic images, so each method's value includes +0.64 eV, by which a shifted 2×2 mesh changes r²SCAN's on the same structures. Its own record lists a doubt.", "r²SCAN": 7.98, "r²SCAN+rVV10": 7.88, "PBEsol": 6.76, "RPBE": 7.6}], "agreement": {"margin": 0.3, "all methods": {"on_each_member's_sign": {"agree": 2, "disagree": 0}, "on_each_pair's_order": {"agree": 1, "disagree": 0}}, "r²SCAN+rVV10 against r²SCAN": {"on_each_member's_sign": {"agree": 2, "disagree": 0}, "on_each_pair's_order": {"agree": 1, "disagree": 0}, "mean_difference": -0.135, "mean_absolute_difference_as_percent_of_the_mean_size": 1.3, "mean_absolute_difference_in_changes_between_members_as_percent_of_their_mean_size": 1.6}, "PBEsol against r²SCAN": {"on_each_member's_sign": {"agree": 2, "disagree": 0}, "on_each_pair's_order": {"agree": 1, "disagree": 0}, "mean_difference": -1.52, "mean_absolute_difference_as_percent_of_the_mean_size": 14.9, "mean_absolute_difference_in_changes_between_members_as_percent_of_their_mean_size": 13.3}, "RPBE against r²SCAN": {"on_each_member's_sign": {"agree": 2, "disagree": 0}, "on_each_pair's_order": {"agree": 1, "disagree": 0}, "mean_difference": -0.575, "mean_absolute_difference_as_percent_of_the_mean_size": 5.6, "mean_absolute_difference_in_changes_between_members_as_percent_of_their_mean_size": 8.8}}}]}